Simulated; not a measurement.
{"formula": "TlHF3", "space_group": "C2/c", "property": "spin–orbit splittings at the band edges", "method": {"name": "r²SCAN with spin–orbit coupling", "program": "dft", "known_error": "In our tests on 11 semiconductors with no atom heavier than tellurium, r²SCAN's split-off energies were typically 5% under the measured ones (in Carrier and Wei, arXiv:cond-mat/0403409), while its gaps are usually too narrow, and its spin splittings have had only one test against measurement (Sakano et al., arXiv:1205.3005)."}, "notes": ["The bands, and so the gap, were made self-consistent with spin–orbit coupling, with no atom moved.", "The crystal has an inversion, which with time reversal keeps every level twofold, so no band's spins are split.", "Coordinates of k are in the reciprocal axes of the conventional cell.", "The remaining notes are on the crystal's structure and ground state.", "The gap of a halide in r²SCAN is typically 25 to 35% too narrow, by our tests."], "structure": {"cell": {"a": 9.312, "b": 10.395, "c": 5.688, "beta": 106.37}, "sites": [["Tl", "4e", 0, 0.0951, 0.25], ["Tl", "4e", 0, 0.6062, 0.25], ["H", "8f", 0.251, 0.2, 0.778], ["F", "8f", 0.1162, 0.2888, 0.0996], ["F", "8f", 0.1378, 0.202, 0.6766], ["F", "8f", 0.1413, 0.4592, 0.5279]], "relaxed_in": "r²SCAN", "starting_structure": "a calculated one from the Alexandria database"}, "values": {"r²SCAN_gap_without_the_coupling_eV": 2.07, "r²SCAN_gap_with_the_coupling_eV": 2.06, "valence_top_at": "Γ", "conduction_bottom_at": "near k = (0.42, 0, −0.02)", "valence_spin_splitting_meV": 0, "valence_spin_splitting_coefficient_α_eV_Å": 0, "conduction_spin_splitting_meV": 0, "conduction_spin_splitting_coefficient_α_eV_Å": 0}, "ground_state": {"method": "r²SCAN", "program": "dft", "energy_above_hull_meV_per_atom": 47, "magnetic_order": "none"}, "notes_on_the_results": {"notes": ["Without the coupling, neither edge is a threefold level that lies clear of the other bands, so no split-off energy is given."]}, "run_times": {"this_property": ["r²SCAN+SOC single point with band energies (20 atoms, 40 k-points, with a search for the band edges over many further k-points): 25 s on 16 vCPUs (Intel Xeon)."]}}